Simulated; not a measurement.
{"formula": "Cs3HgCl5", "space_group": "Pnma", "property": "Bader charges", "method": {"name": "r²SCAN+rVV10, with Bader's analysis of the density", "program": "our DFT code", "known_error": "In our tests on over 100 crystals, our DFT code's and VASP's mean charges of an element differed by 0.01 e in the median, and by about 0.3 e at most, in perchlorates, where our DFT code's match a calculation with all the electrons."}, "notes": ["Sites are numbered by element in the order of the structure's list, and are given only where an element's atoms differ by 0.05 e or more.", "A Bader charge is not an oxidation state: in a salt it's usually smaller, and in an alloy it also counts how the atoms share the space.", "Our own script averages the atoms' charges, and gives any maximum of the density on a bond between two like atoms of a non-metal or metalloid to those atoms.", "The values leave out spin–orbit coupling.", "The remaining notes are on the crystal's structure and ground state.", "The gap of a halide in r²SCAN+rVV10 is typically 25 to 35% too narrow, by our tests."], "structure": {"cell": {"a": 8.689, "b": 10.808, "c": 13.346}, "sites": [["Cs", "4c", 0.0844, 0.25, 0.0504], ["Cs", "8d", 0.0849, 0.0203, 0.3343], ["Hg", "4c", 0.2126, 0.25, 0.6174], ["Cl", "4c", 0.1122, 0.25, 0.7932], ["Cl", "4c", 0.3296, 0.25, 0.2609], ["Cl", "4c", 0.4644, 0.25, 0.9896], ["Cl", "8d", 0.1875, 0.5452, 0.0697]], "relaxed_in": "r²SCAN+rVV10", "starting_structure": "a calculated one from the Materials Project"}, "values": {"mean_charges_e": {"Cs": 0.87, "Hg": 0.84, "Cl": -0.69}, "charges_of_unlike_sites_e": {"Cl1": -0.65, "Cl2": -0.85, "Cl3": -0.69, "Cl4": -0.63}, "mean_basin_volumes_Å3": {"Cs": 37.9, "Hg": 22.6, "Cl": 34.7}}, "ground_state": {"method": "r²SCAN+rVV10", "program": "our DFT code", "energy_above_hull_meV_per_atom": 8, "magnetic_order": "none"}, "run_times": {"this_property": ["Our DFT code, r²SCAN+rVV10 single point with Bader charges (36 atoms, 36 k-points): 45 s on 16 vCPUs (AMD EPYC)."]}}